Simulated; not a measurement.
{"formula": "C16H18", "space_group": "C2/c", "property": "relaxed structure and formation energy", "method": {"name": "r²SCAN+rVV10", "program": "dft", "known_error": "On molecular and organic crystals with hydrogen in our tests, none with a Hubbard U, it put 14 formation energies 0.1 eV per atom below their measured enthalpies, and made volumes 5% too small, on average. Its competing phases and elements may have used any of our builds. Put on one zero, their energies agreed within 0.13 meV per atom in nine of ten, but about one magnetic run in fifty ended in another state."}, "notes": ["The hull is built from a list of measured and predicted phases of these elements, in the same method. Most of those were relaxed by a learned potential and then loosely by DFT, which in a few left the potential's cell as it was.", "The formation energy leaves out zero-point energy, which matters with so much hydrogen.", "The cohesive energy is relative to free atoms, and not to free molecules.", "An organic compound can lie far above the hull and still keep, since its bonds change only over high barriers.", "The groups are judged by their atoms' distances, and leave out bonds to metals.", "A label such as C1 counts that element's sites, in the structure's order.", "The formation energy is relative to graphite and H₂ molecules.", "Our list of phases has no other structure of this formula, so none was compared.", "In a crystal of molecules, the gap in r²SCAN+rVV10 was typically 35 to 45% narrower than by G₀W₀ in our tests."], "structure": {"cell": {"a": 13.07, "b": 6.404, "c": 14.221, "beta": 107.55}, "sites": [["C", "8f", 0.038, 0.1047, 0.1505], ["C", "8f", 0.0389, 0.0496, 0.7211], ["C", "8f", 0.0403, 0.2821, 0.369], ["C", "8f", 0.1108, 0.091, 0.0954], ["C", "8f", 0.1101, 0.2538, 0.0194], ["C", "8f", 0.1131, 0.2131, 0.7364], ["C", "8f", 0.1837, 0.0738, 0.6121], ["C", "8f", 0.1857, 0.2253, 0.6826], ["H", "8f", -0.0014, 0.4323, 0.3542], ["H", "8f", 0.0292, 0.2809, 0.9701], ["H", "8f", 0.0884, 0.2842, 0.4467], ["H", "8f", 0.0943, 0.272, 0.3241], ["H", "8f", 0.1141, 0.3306, 0.7916], ["H", "8f", 0.1394, 0.4038, 0.0544], ["H", "8f", 0.1606, 0.2073, 0.9745], ["H", "8f", 0.2396, 0.082, 0.5692], ["H", "8f", 0.2433, 0.3523, 0.6963]], "relaxed_in": "r²SCAN+rVV10", "before_relaxation": {"source": "a measured one from the Crystallography Open Database", "space_group": "C2/c", "cell": {"a": 13.536, "b": 6.515, "c": 14.754, "beta": 106.49}, "sites": [["C", "8f", 0.0357, 0.1056, 0.1519], ["C", "8f", 0.0383, 0.0422, 0.7218], ["C", "8f", 0.0445, 0.2723, 0.3697], ["C", "8f", 0.108, 0.0951, 0.1003], ["C", "8f", 0.1082, 0.2539, 0.0256], ["C", "8f", 0.1119, 0.1977, 0.7383], ["C", "8f", 0.1803, 0.0615, 0.6188], ["C", "8f", 0.1827, 0.2081, 0.6871], ["H", "8f", 0.0113, 0.4039, 0.3596], ["H", "8f", 0.0432, 0.2512, 0.9777], ["H", "8f", 0.0854, 0.2612, 0.4344], ["H", "8f", 0.0881, 0.2581, 0.3289], ["H", "8f", 0.1133, 0.2959, 0.7845], ["H", "8f", 0.1191, 0.3876, 0.0541], ["H", "8f", 0.1625, 0.2237, 0.9976], ["H", "8f", 0.2282, 0.0681, 0.5845], ["H", "8f", 0.2315, 0.3126, 0.6983]]}}, "values": {"formation_energy_eV_per_atom": -0.074, "energy_above_hull_meV_per_atom": 96, "cohesive_energy_eV_per_atom": 4.94, "band_gap_eV": 4.04, "gap_is_direct": false, "least_direct_gap_eV": 4.18, "density_g_per_cm3": 1.23, "volume_Å3_per_atom": 8.34, "magnetic_order": "none", "covalent_groups_of_non_metals_per_formula_unit": {"C16H18": 1}, "dimensions_of_bonding": 0, "is_polar": false, "nearest_neighbours_Å": {"C–H": 1.08, "C–C": 1.39}, "neighbours": {"C1, C2 and C4": "3 C at 1.39 to 1.50 Å", "C3 and C5": "3 H at 1.09 to 1.10 Å and 1 C at 1.50 Å", "C6, C7 and C8": "1 H at 1.08 to 1.09 Å and 2 C at 1.39 to 1.40 Å (C–C–C 119 to 121°)", "H1, H2, H3, H4, H5, H6, H7, H8 and H9": "1 C at 1.08 to 1.10 Å"}, "lowest_mixture_of_other_formulas": [{"formula": "CH4", "space_group": "I-43m", "share_of_atoms": 0.662, "formation_energy_eV_per_atom": -0.258, "structure_is_from": "the Materials Project"}, {"formula": "C", "share_of_atoms": 0.338}], "energy_above_that_mixture_meV_per_atom": 96}, "measured": ["Measured at an unlisted temperature: a = 13.536 Å, b = 6.515 Å, c = 14.754 Å and β = 106.49° (Acta Crystallographica E, 2006; COD 2208942). The relaxed volume is 9.0% smaller. In the measured cell, the relaxed fractional coordinates put every atom but H within 0.15 Å of its measured place, and every H within 0.36 Å. A measured place of H is often rough, above all where it was found with X-rays, which hardly see H and put it too near the atom that it is bonded to.", "Measured: volume 9.17 Å³/atom (293 K, diffraction).", "Measured: volume 8.36 Å³/atom (123 K, diffraction)."], "notes_on_the_results": {"notes": ["DFT reaches this structure both by itself and after a learned potential has taken the relaxation's first steps. No distortion of lower symmetry was looked for, except any that an order of spins or orbitals brings, so the crystal may be unstable against one.", "Its volume ends 9% smaller than in the measured structure from which it began. The calculation leaves out thermal and zero-point expansion.", "The strongest bonds, judged by their lengths, form separate C₁₆H₁₈ groups, and the shortest contact between those is H–H at 2.29 Å. Between atoms other than H it is C–C at 3.47 Å.", "No moments survive from a start with parallel spins.", "The band gap is indirect, from the zone-boundary point k = (1, 0, 0) to the zone-boundary point k = (0.5, 0.5, −0.5). The least direct gap lies at a point near k = (0.5, 0.5, −0.17). Here k is in the reciprocal axes of the conventional cell."]}, "run_times": {"relaxation_and_ground_state": ["The learned potential PET-MAD, first guess at the structure, which DFT may not use (68 atoms): 18 s on 4 vCPUs (Intel Xeon).", "r²SCAN+rVV10 single point, 2 runs (68 atoms, 25 k-points, spin-polarised): 14 to 20 s each on 16 vCPUs (Intel Xeon).", "r²SCAN+rVV10 relaxation, 4 runs (68 atoms): from 6 s (25 k-points, 2 steps) to 40 s (25 k-points, 12 steps) on 16 vCPUs, summing to 84 s.", "r²SCAN+rVV10 single point with band energies, 2 runs (68 atoms, 25 k-points): 28 s (bands at 63 k-points) and 35 s (bands at 67 k-points) on 16 vCPUs (Intel Xeon).", "Together these used 49 vCPU-minutes."]}}